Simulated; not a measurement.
{"formula": "AgCuGa2Se4", "space_group": "I-4", "property": "band gap under pressure", "method": {"name": "r²SCAN, from cells of slightly less and more volume with the shape and atoms relaxed, at 0 K", "program": "dft", "known_error": "In our tests of r²SCAN on nine mostly stiff crystals without moments, the gap's dE/d ln V was on average 1.0 eV from the measured one and its dE/dP 7 meV per GPa, though a soft crystal's error per GPa can be many times that."}, "notes": ["The remaining notes are on the crystal's structure and ground state.", "r²SCAN puts Cu's and Ag's filled d levels too high, so such a compound's gap is typically 0.6 to 1.1 eV too narrow, and can close."], "structure": {"cell": {"a": 5.786, "c": 11.139}, "sites": [["Ag", "2a", 0, 0, 0], ["Cu", "2c", 0, 0.5, 0.25], ["Ga", "2b", 0, 0, 0.5], ["Ga", "2d", 0, 0.5, 0.75], ["Se", "8g", 0.2351, 0.2361, 0.3682]], "relaxed_in": "r²SCAN", "starting_structure": "a calculated one from the Materials Project"}, "values": {"gap_slope_with_pressure_meV_per_GPa": 59.8, "gap_slope_with_log_volume_eV": -3.81, "least_direct_gap_slope_with_log_volume_eV": -3.81, "hydrostatic_bulk_modulus_GPa": 63.7}, "ground_state": {"method": "r²SCAN", "program": "dft", "energy_above_hull_meV_per_atom": 11, "band_gap_eV": 0.58, "magnetic_order": "none"}, "notes_on_the_results": {"notes": ["With 2% less and more volume (steps of 0.02 in ln V), and the shape and atoms relaxed, the pressure changes by +1.33 and −1.21 GPa, which is a bulk modulus of 63.7 GPa. Each 1% of volume changes a by 0.33% and c by 0.34%.", "The r²SCAN gap changes by +77 meV when squeezed and by −75 meV when stretched, so dE/d ln V is −3.81 eV and dE/dP is 59.8 meV per GPa.", "The gap stays direct, so the least direct gap has nearly the same slope."]}, "run_times": {"this_property": ["r²SCAN relaxation in a fixed cell, 5 runs (8 atoms, 200 k-points): from 8 s (1 step) to 24 s (2 steps) on 16 vCPUs (AMD EPYC), summing to 74 s.", "r²SCAN single point with band energies, 3 runs (8 atoms, 128 k-points, bands at 44 k-points): 37 to 38 s each on 4 vCPUs (AMD EPYC), summing to 1.9 min.", "Together these used 27 vCPU-minutes."]}}